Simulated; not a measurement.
{"formula": "CuNbS3", "space_group": "Pnma", "property": "point defect", "of": {"defect": "F on S's site", "site": ["S", "4c", 0.4157, 0.25, 0.6748]}, "method": {"name": "HSE06 supercell at one k-point, with the atoms held where r²SCAN left them after a search in PBEsol, and corrected for its size", "program": "VASP 6.6.1, with our DFT code for the band gap and the permittivities, and pydefect 0.10.1 for the correction"}, "notes": ["Charges from +1 to −1 were calculated, in a supercell of 60 atoms whose images lie 9.5 Å apart. There, at one mean-value k-point, away from Γ, VASP relaxed twelve defect structures with PBEsol, and then, with r²SCAN, the best at each charge that the defect held. A relaxation stops, often at its first step in the second functional, once it is predicted to gain under 4 meV more in the first or 8 meV in the second, and that gain is counted. One that runs out of steps may have up to 50 meV left. The size correction (after Kumagai and Oba) uses a static permittivity of 9 to 55 by axis, from our DFT code's perturbation theory with r²SCAN. That functional gives this crystal a direct gap of only 0.54 eV, so the permittivity is a rough one, from a coarse k-mesh that avoids the points of high symmetry. Of three sites it is on the one that is lowest at a charge of +1, by 0.08 and 0.12 eV in PBEsol. Its other charges were started only there, and on another site its levels may differ.", "Only the nearest neighbours are listed, so longer bonds may be left out.", "The remaining notes are on the crystal's structure and ground state.", "r²SCAN puts Cu's and Ag's filled d levels too high, so such a compound's gap is typically 0.6 to 1.1 eV too narrow, and can close."], "caution": "Some of these results are doubtful; see the notes after them.", "values": {"host_band_gap_eV": 1.01, "stable_charges": [1, 0], "further_charges_may_be_stable": true, "transition_levels": [{"charges": "+1/0", "above_valence_band_eV": 0.6, "below_conduction_band_eV": 0.41}]}, "structure": {"cell": {"a": 9.542, "b": 3.512, "c": 11.926}, "sites": [["Cu", "4c", 0.2287, 0.25, 0.2132], ["Nb", "4c", 0.3944, 0.25, 0.8657], ["S", "4c", 0.277, 0.25, 0.3988], ["S", "4c", 0.4182, 0.25, 0.0986], ["S", "4c", 0.4157, 0.25, 0.6748]], "relaxed_in": "r²SCAN", "starting_structure": "a calculated one from the Open Quantum Materials Database"}, "ground_state": {"method": "r²SCAN", "program": "our DFT code", "energy_above_hull_meV_per_atom": 0, "magnetic_order": "none"}, "notes_on_the_results": {"notes": ["VASP then ran HSE06 on four of the defect's structures and on the perfect cell, with the atoms held. Those are the states that were stable in r²SCAN or might become so, and the hybrid hasn't tested any other charge. The valence-band top is the perfect cell's highest level, moved by r²SCAN's step from its k-point to the true top, and the gap of 1.0 eV is HSE06's by our DFT code.", "As the Fermi level rises through the gap, the defect's charge goes from +1 to 0. (+1/0) lies 0.60 eV above the valence-band top and 0.41 eV below the conduction-band bottom. No negative state was found to be stable in the gap (but no starting structure put a second electron into the first one's distortion).", "Counting from the valence-band top, the study from r²SCAN's energies, in the same gap, has (+1/0) at 0.77 eV. That study's energy at a charge of 0 isn't plain r²SCAN's, whose self-interaction tends to spread a carrier. The trapped electron's energy is taken from its orbital, as calculated in the same structure without that carrier. Not all of that study's levels are settled.", "At a charge of +1, it has 1 Nb at 1.93 Å, where S had 2 Cu at 2.28 Å and 1 Nb at 2.29 Å (of which 2 Cu are now 2.71 to 2.73 Å away), and lies 0.6 Å off the site. At a charge of 0, with one unpaired electron and 58% of the atoms' spin on one Nb, it has 1 Nb at 1.93 Å, where S had 2 Cu at 2.28 Å and 1 Nb at 2.29 Å (of which 2 Cu are now 2.74 Å away), and lies 0.5 Å off the site.", "At a charge of −1 the extra electrons spread widely from each of the search's usual starting structures that settled in PBEsol, whose conduction band lies too low. So four distorted starting structures were relaxed again at a k-point where that band lies 0.24 eV higher. None gave a settled structure with those electrons localised in the gap. A DX centre isn't ruled out."], "on_the_method": {"known_error": "Twenty donors' levels were 0.13 eV from measured ones on average, but the eight deeper than 0.1 eV were 0.3 off and the worst 1.2."}}, "run_times": {"this_property": ["Our DFT code, r²SCAN single point (20 atoms, 24 k-points): 18 s on 4 vCPUs (Intel Xeon).", "Our DFT code, HSE06 single point with band energies (20 atoms, 48 k-points, bands at 3 k-points): 2.5 min on 32 vCPUs (Intel Xeon).", "Our DFT code, r²SCAN single point with band energies (20 atoms, 48 k-points, bands at 4 k-points): 21 s on 4 vCPUs (Intel Xeon).", "Our DFT code, r²SCAN DFPT permittivity and Born charges with their ground state (20 atoms, 24 k-points): 5.8 min on 16 vCPUs (Intel Xeon).", "Our DFT code, r²SCAN DFPT Γ-point phonons with their ground state (20 atoms, 24 k-points): 45 min on 16 vCPUs (Intel Xeon).", "pydefect, finite-size charge corrections, 17 runs: 2 to 4 s each on 4 vCPUs (AMD EPYC), summing to 45 s.", "Its runs, timed or not, include those on the perfect crystal, and the semilocal search for the defect's structures."]}}